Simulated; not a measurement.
{"formula": "Nb3SBr7", "space_group": "P3m1", "property": "band gap under pressure", "method": {"name": "r²SCAN+rVV10, from cells of slightly less and more volume with the shape and atoms relaxed, at 0 K", "program": "dft", "known_error": "In our tests of r²SCAN on nine mostly stiff crystals without moments, the gap's dE/d ln V was on average 1.0 eV from the measured one and its dE/dP 7 meV per GPa, though a soft crystal's error per GPa can be many times that."}, "notes": ["Its molecules, chains or layers are only weakly bound to one another, so the modulus, and any slope per GPa, is rough."], "caution": "Some of these results are doubtful; see the notes after them.", "values": {"gap_slope_with_pressure_meV_per_GPa": 2.9, "gap_slope_with_log_volume_eV": -0.08, "least_direct_gap_slope_with_log_volume_eV": -0.15, "hydrostatic_bulk_modulus_GPa": 28.2}, "structure": {"cell": {"a": 7.114, "c": 6.32}, "sites": [["Nb", "3d", 0.1347, 0.8653, 0], ["S", "1a", 0, 0, 0.2729], ["Br", "1b", "1/3", "2/3", 0.7775], ["Br", "3d", 0.5017, 0.4983, 0.2283], ["Br", "3d", 0.8308, 0.1692, 0.7324]], "relaxed_in": "r²SCAN+rVV10", "starting_structure": "a calculated one from the Materials Project"}, "ground_state": {"method": "r²SCAN+rVV10", "program": "dft", "energy_above_hull_meV_per_atom": 0, "band_gap_eV": 0.95, "magnetic_order": "none"}, "notes_on_the_results": {"notes": ["With 2% less and more volume (steps of 0.02 in ln V), and the shape and atoms relaxed, the pressure changes by +0.63 and −0.50 GPa, which is a bulk modulus of 28.2 GPa. Each 1% of volume changes a by 0.15% and c by 0.70%.", "The r²SCAN+rVV10 gap changes by +1 meV when squeezed and by −2 meV when stretched, so dE/d ln V is −0.08 eV and dE/dP is 2.9 meV per GPa.", "The least direct gap changes by +4 meV when squeezed and by −2 meV when stretched, so its dE/d ln V is −0.15 eV and its dE/dP is 5.4 meV per GPa.", "A slope of under 1 eV in the volume is within the method's error, so even its sign is unsure.", "The remaining notes are on the crystal's structure and ground state.", "At its size, the gap in r²SCAN+rVV10 is typically 20 to 40% too narrow, by our tests, and can be under half the real one."]}, "run_times": {"this_property": ["r²SCAN+rVV10 relaxation in a fixed cell, 5 runs (11 atoms, 162 k-points): from 7 s (1 step) to 17 s (4 steps) on 16 vCPUs (AMD EPYC), summing to 63 s.", "r²SCAN+rVV10 single point with band energies, 3 runs (11 atoms, 5×5×5 k-mesh, bands at 34 k-points): 9 to 10 s each on 16 vCPUs (AMD EPYC), summing to 29 s.", "Together these used 25 vCPU-minutes."]}}